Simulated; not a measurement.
{"formula": "As4S3", "space_group": "Pnma", "property": "relaxed structure and ground state", "method": {"name": "BLYP", "program": "dft", "in_general": "The crystal is relaxed with density functional theory in a plane-wave PAW code, using BLYP, a GGA functional, with spin. DFT starts from a learned potential's guess (PET-MAD or PET-OMat) where that lies near the starting structure, and from the starting structure too where the guess goes far. A few collinear magnetic orders are tried wherever a moment survives, and the relaxation keeps the starting symmetry unless such an order lowers it. All this is at 0 K, for perfectly ordered crystals, without zero-point energy, spin–orbit coupling, a Hubbard U or long-range dispersion forces.", "caveats": ["Another known form has the same space group, so a measurement may be of that."]}, "caution": "Some of these results are doubtful; see the notes after them.", "structure": {"cell": {"a": 14.813, "b": 13.334, "c": 16.783}, "sites": [["As", "4c", -0.1102, 0.25, 0.0856], ["As", "4c", 0.1591, 0.25, 0.4852], ["As", "8d", 0.2125, 0.6541, 0.8183], ["S", "4c", 0.3067, 0.25, 0.5269], ["S", "8d", 0.1674, 0.1195, 0.3961]], "relaxed_in": "BLYP", "starting_structure": "a measured one from the Crystallography Open Database", "before_relaxation": {"space_group": "Pnma", "cell": {"a": 9.12, "b": 7.99, "c": 10.1}, "sites": [["As", "4c", 0.0188, 0.25, 0.0697], ["As", "4c", 0.1575, 0.25, 0.5587], ["As", "8d", 0.1466, 0.5966, 0.7838], ["S", "4c", 0.3921, 0.25, 0.617], ["S", "8d", 0.1674, 0.0402, 0.4149]]}}, "values": {"volume_Å3_per_atom": 118.38, "density_g_per_cm3": 0.79, "formation_energy_eV_per_atom": -0.147, "band_gap_eV": 2.79, "least_direct_gap_eV": 2.79, "magnetic_order": "none"}, "measured": ["The calculation began from the structure of COD 9012835 (Journal of the Chemical Society A: Inorganic, Physical, Theoretical, page 1800, 1970)."], "notes_on_the_results": {"notes": ["Relaxed As₄S₃: space group Pnma, 28 atoms in the primitive cell, 118.38 Å³ per atom, 0.79 g/cm³", "Neighbours: As1 has 1 S at 2.25 Å and 2 As at 2.56 Å. As2 has 3 S at 2.30 Å [AsS₃ trigonal pyramid]. As3 has 1 S at 2.25 Å and 2 As at 2.56 Å. S1 has 2 As at 2.25 and 2.30 Å (105° apart). S2 has 2 As at 2.25 and 2.30 Å (105° apart).", "The strongest bonds, judged by their lengths, form separate As₄S₃ groups, and the shortest contact between those is As–S at 6.69 Å.", "DFT ends in this structure from the starting structure.", "Formation energy: −0.147 eV per atom, from grey As (space group R-3m) and orthorhombic S₈ (space group Fddd).", "Magnetism: no moments survive from a start with parallel spins.", "Band gap (BLYP): 2.79 eV, direct, at Γ."], "on_the_method": {"caveats": ["Its layers, chains or molecules are all but unbound in this functional, so its volume probably depends on where the relaxation stopped."]}}, "run_times": {"this_calculation": ["BLYP single point, 2 runs (28 atoms, 3×3×3 k-mesh, spin-polarised): 23 to 27 s each on 4 vCPUs (AMD EPYC).", "BLYP relaxation, 5 runs (28 atoms): from 12 s (4 k-points, 2 steps) to 5.5 min (3×3×3 k-mesh, 25 steps) on 16 vCPUs, summing to 6.8 min.", "BLYP relaxation, 2 runs (28 atoms): 25 s (2 k-points, 2 steps) and 4.4 min (12 k-points, 17 steps) on 4 vCPUs (Intel Xeon).", "BLYP single point with band energies, 2 runs (28 atoms, 4 k-points): 13 s (bands at 7 k-points) and 72 s (bands at 64 k-points) on 16 vCPUs (AMD EPYC).", "Together these used 2.6 vCPU-hours."]}}